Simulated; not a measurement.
{"formula": "Fe11O12", "space_group": "P-1", "property": "infrared spectrum", "method": {"name": "r²SCAN+U (U = 2.5 eV on Fe), from the harmonic vibrations at Γ and the Born charges, with those charges from Berry phases, and with the electronic permittivity in HSE06", "program": "dft", "known_error": "In our tests of r²SCAN on 200 measured infrared and Raman lines of 41 crystals, half of the frequencies were within 1.6% and nine in ten within 7%, soft ones worst, but no intensity was compared with a measurement; none of those tests was on a magnet."}, "notes": ["In our tests HSE06's electronic permittivity was 5% below the measured one in MnO, and 7 to 25% below PBEsol+U's in four oxides.", "By symmetry, the optical modes are 33Ag, seen in Raman spectra alone; and 33Au, seen in infrared spectra alone.", "Only a few kinds of bond are examined in naming a mode's motion, so it may also stretch others.", "The lines are at their harmonic, transverse frequencies. Stability away from Γ wasn't calculated. Intensities are areas, averaged over directions and for a mole of the formula as it's written. A relative one has the largest as 100, and is null where symmetry forbids the line. Only the main shares of the kinetic energy are given.", "The remaining notes are on the crystal's structure and ground state.", "In our tests on oxides, the gap in r²SCAN with a U missed measured ones by 0.5 eV on average, and was about as often too wide as too narrow.", "r²SCAN+U can choose the wrong magnetic order, or give one to a crystal that really has none."], "caution": "Some of these results are doubtful; see the notes after them.", "structure": {"cell": {"a": 6.153, "b": 6.776, "c": 6.714, "alpha": 72.2, "beta": 63.88, "gamma": 76.33}, "sites": [["Fe", "1a", 0, 0, 0], ["Fe", "2i", 0.0908, 0.3165, 0.1711], ["Fe", "2i", 0.1719, 0.6724, 0.3316], ["Fe", "2i", 0.2678, 0.9974, 0.4784], ["Fe", "2i", 0.3375, 0.3247, 0.6823], ["Fe", "2i", 0.4074, 0.6807, 0.8423], ["O", "2i", 0.0568, 0.6566, 0.0777], ["O", "2i", 0.0848, 0.9947, 0.2646], ["O", "2i", 0.2276, 0.3453, 0.4137], ["O", "2i", 0.2946, 0.6639, 0.5949], ["O", "2i", 0.3824, 0.9866, 0.7466], ["O", "2i", 0.4549, 0.358, 0.9158]], "relaxed_in": "r²SCAN+U (U = 2.5 eV on Fe)", "starting_structure": "a calculated one from the Materials Project"}, "values": {"infrared_active_lines": 33, "strongest_line_cm-1": 295, "its_intensity_km_per_mol": 2231, "total_intensity_km_per_mol": 16230, "highest_polar_longitudinal_frequency_cm-1": 607, "lines": [{"frequency_cm-1": 116, "symmetry": "Au", "relative_intensity": 2, "raman_active": false, "kinetic_energy": "Fe 90%"}, {"frequency_cm-1": 126, "symmetry": "Ag", "relative_intensity": null, "raman_active": true, "kinetic_energy": "Fe 93%"}, {"frequency_cm-1": 126, "symmetry": "Au", "relative_intensity": 4, "raman_active": false, "kinetic_energy": "Fe 87%"}, {"frequency_cm-1": 136, "symmetry": "Ag", "relative_intensity": null, "raman_active": true, "kinetic_energy": "Fe 94%"}, {"frequency_cm-1": 141, "symmetry": "Au", "relative_intensity": 0, "raman_active": false, "kinetic_energy": "Fe 93%"}, {"frequency_cm-1": 141, "symmetry": "Ag", "relative_intensity": null, "raman_active": true, "kinetic_energy": "Fe 92%"}, {"frequency_cm-1": 151, "symmetry": "Au", "relative_intensity": 2, "raman_active": false, "kinetic_energy": "Fe 90%"}, {"frequency_cm-1": 154, "symmetry": "Ag", "relative_intensity": null, "raman_active": true, "kinetic_energy": "Fe 93%"}, {"frequency_cm-1": 162, "symmetry": "Ag", "relative_intensity": null, "raman_active": true, "kinetic_energy": "Fe 94%"}, {"frequency_cm-1": 164, "symmetry": "Ag", "relative_intensity": null, "raman_active": true, "kinetic_energy": "Fe 93%"}, {"frequency_cm-1": 164, "symmetry": "Au", "relative_intensity": 0, "raman_active": false, "kinetic_energy": "Fe 96%"}, {"frequency_cm-1": 165, "symmetry": "Au", "relative_intensity": 1, "raman_active": false, "kinetic_energy": "Fe 96%"}, {"frequency_cm-1": 170, "symmetry": "Au", "relative_intensity": 2, "raman_active": false, "kinetic_energy": "Fe 95%"}, {"frequency_cm-1": 171, "symmetry": "Au", "relative_intensity": 2, "raman_active": false, "kinetic_energy": "Fe 93%"}, {"frequency_cm-1": 173, "symmetry": "Ag", "relative_intensity": null, "raman_active": true, "kinetic_energy": "Fe 94%"}, {"frequency_cm-1": 176, "symmetry": "Ag", "relative_intensity": null, "raman_active": true, "kinetic_energy": "Fe 93%"}, {"frequency_cm-1": 185, "symmetry": "Ag", "relative_intensity": null, "raman_active": true, "kinetic_energy": "Fe 96%"}, {"frequency_cm-1": 190, "symmetry": "Ag", "relative_intensity": null, "raman_active": true, "kinetic_energy": "Fe 96%"}, {"frequency_cm-1": 191, "symmetry": "Au", "relative_intensity": 2, "raman_active": false, "kinetic_energy": "Fe 97%"}, {"frequency_cm-1": 215, "symmetry": "Au", "relative_intensity": 1, "raman_active": false, "kinetic_energy": "Fe 97%"}, {"frequency_cm-1": 220, "symmetry": "Au", "relative_intensity": 0, "raman_active": false, "kinetic_energy": "Fe 91%"}, {"frequency_cm-1": 229, "symmetry": "Ag", "relative_intensity": null, "raman_active": true, "kinetic_energy": "Fe 87%"}, {"frequency_cm-1": 244, "symmetry": "Au", "relative_intensity": 3, "raman_active": false, "kinetic_energy": "Fe 88%"}, {"frequency_cm-1": 253, "symmetry": "Ag", "relative_intensity": null, "raman_active": true, "kinetic_energy": "Fe 90%"}, {"frequency_cm-1": 262, "symmetry": "Au", "relative_intensity": 58, "raman_active": false, "kinetic_energy": "Fe 51%, O 49%"}, {"frequency_cm-1": 272, "symmetry": "Ag", "relative_intensity": null, "raman_active": true, "kinetic_energy": "Fe 91%"}, {"frequency_cm-1": 278, "symmetry": "Au", "relative_intensity": 21, "raman_active": false, "kinetic_energy": "Fe 85%"}, {"frequency_cm-1": 278, "symmetry": "Ag", "relative_intensity": null, "raman_active": true, "kinetic_energy": "Fe 70%, O 30%"}, {"frequency_cm-1": 285, "symmetry": "Au", "relative_intensity": 56, "raman_active": false, "kinetic_energy": "Fe 52%, O 48%"}, {"frequency_cm-1": 288, "symmetry": "Ag", "relative_intensity": null, "raman_active": true, "kinetic_energy": "Fe 71%, O 29%"}, {"frequency_cm-1": 292, "symmetry": "Ag", "relative_intensity": null, "raman_active": true, "kinetic_energy": "O 89%", "motion": "stretches Fe–O"}, {"frequency_cm-1": 295, "symmetry": "Au", "relative_intensity": 100, "raman_active": false, "kinetic_energy": "O 65%, Fe 35%", "motion": "stretches Fe–O"}, {"frequency_cm-1": 303, "symmetry": "Ag", "relative_intensity": null, "raman_active": true, "kinetic_energy": "O 75%, Fe 25%"}, {"frequency_cm-1": 303, "symmetry": "Au", "relative_intensity": 35, "raman_active": false, "kinetic_energy": "Fe 60%, O 40%"}, {"frequency_cm-1": 306, "symmetry": "Ag", "relative_intensity": null, "raman_active": true, "kinetic_energy": "O 85%, Fe 15%", "motion": "stretches Fe–O"}, {"frequency_cm-1": 315, "symmetry": "Au", "relative_intensity": 25, "raman_active": false, "kinetic_energy": "O 91%", "motion": "stretches Fe–O"}, {"frequency_cm-1": 327, "symmetry": "Au", "relative_intensity": 37, "raman_active": false, "kinetic_energy": "O 78%, Fe 22%", "motion": "stretches Fe–O"}, {"frequency_cm-1": 327, "symmetry": "Ag", "relative_intensity": null, "raman_active": true, "kinetic_energy": "O 90%"}, {"frequency_cm-1": 334, "symmetry": "Au", "relative_intensity": 55, "raman_active": false, "kinetic_energy": "O 81%, Fe 19%", "motion": "stretches Fe–O"}, {"frequency_cm-1": 337, "symmetry": "Ag", "relative_intensity": null, "raman_active": true, "kinetic_energy": "O 94%", "motion": "stretches Fe–O"}, {"frequency_cm-1": 341, "symmetry": "Au", "relative_intensity": 50, "raman_active": false, "kinetic_energy": "O 90%", "motion": "stretches Fe–O"}, {"frequency_cm-1": 352, "symmetry": "Au", "relative_intensity": 43, "raman_active": false, "kinetic_energy": "O 84%, Fe 16%", "motion": "stretches Fe–O"}, {"frequency_cm-1": 359, "symmetry": "Ag", "relative_intensity": null, "raman_active": true, "kinetic_energy": "O 91%", "motion": "stretches Fe–O"}, {"frequency_cm-1": 368, "symmetry": "Au", "relative_intensity": 40, "raman_active": false, "kinetic_energy": "O 87%", "motion": "stretches Fe–O"}, {"frequency_cm-1": 368, "symmetry": "Ag", "relative_intensity": null, "raman_active": true, "kinetic_energy": "O 89%", "motion": "stretches Fe–O"}, {"frequency_cm-1": 379, "symmetry": "Ag", "relative_intensity": null, "raman_active": true, "kinetic_energy": "O 92%", "motion": "stretches Fe–O"}, {"frequency_cm-1": 382, "symmetry": "Au", "relative_intensity": 83, "raman_active": false, "kinetic_energy": "O 84%, Fe 16%", "motion": "stretches Fe–O"}, {"frequency_cm-1": 386, "symmetry": "Au", "relative_intensity": 38, "raman_active": false, "kinetic_energy": "O 80%, Fe 20%", "motion": "stretches Fe–O"}, {"frequency_cm-1": 396, "symmetry": "Au", "relative_intensity": 3, "raman_active": false, "kinetic_energy": "O 92%", "motion": "stretches Fe–O"}, {"frequency_cm-1": 404, "symmetry": "Ag", "relative_intensity": null, "raman_active": true, "kinetic_energy": "O 92%", "motion": "stretches Fe–O"}, {"frequency_cm-1": 407, "symmetry": "Ag", "relative_intensity": null, "raman_active": true, "kinetic_energy": "O 91%", "motion": "stretches Fe–O"}, {"frequency_cm-1": 414, "symmetry": "Au", "relative_intensity": 30, "raman_active": false, "kinetic_energy": "O 85%", "motion": "stretches Fe–O"}, {"frequency_cm-1": 422, "symmetry": "Ag", "relative_intensity": null, "raman_active": true, "kinetic_energy": "O 94%", "motion": "stretches Fe–O"}, {"frequency_cm-1": 426, "symmetry": "Au", "relative_intensity": 11, "raman_active": false, "kinetic_energy": "O 90%", "motion": "stretches Fe–O"}, {"frequency_cm-1": 429, "symmetry": "Ag", "relative_intensity": null, "raman_active": true, "kinetic_energy": "O 90%", "motion": "stretches Fe–O"}, {"frequency_cm-1": 454, "symmetry": "Ag", "relative_intensity": null, "raman_active": true, "kinetic_energy": "O 95%", "motion": "stretches Fe–O"}, {"frequency_cm-1": 459, "symmetry": "Ag", "relative_intensity": null, "raman_active": true, "kinetic_energy": "O 96%", "motion": "stretches Fe–O"}, {"frequency_cm-1": 476, "symmetry": "Ag", "relative_intensity": null, "raman_active": true, "kinetic_energy": "O 90%", "motion": "stretches Fe–O"}, {"frequency_cm-1": 482, "symmetry": "Au", "relative_intensity": 2, "raman_active": false, "kinetic_energy": "O 96%", "motion": "stretches Fe–O"}, {"frequency_cm-1": 490, "symmetry": "Au", "relative_intensity": 3, "raman_active": false, "kinetic_energy": "O 98%", "motion": "stretches Fe–O"}, {"frequency_cm-1": 502, "symmetry": "Au", "relative_intensity": 0, "raman_active": false, "kinetic_energy": "O 96%", "motion": "stretches Fe–O"}, {"frequency_cm-1": 504, "symmetry": "Au", "relative_intensity": 1, "raman_active": false, "kinetic_energy": "O 98%", "motion": "stretches Fe–O"}, {"frequency_cm-1": 512, "symmetry": "Ag", "relative_intensity": null, "raman_active": true, "kinetic_energy": "O 98%", "motion": "stretches Fe–O"}, {"frequency_cm-1": 528, "symmetry": "Au", "relative_intensity": 11, "raman_active": false, "kinetic_energy": "O 97%", "motion": "stretches Fe–O"}, {"frequency_cm-1": 529, "symmetry": "Ag", "relative_intensity": null, "raman_active": true, "kinetic_energy": "O 99%", "motion": "stretches Fe–O"}, {"frequency_cm-1": 542, "symmetry": "Ag", "relative_intensity": null, "raman_active": true, "kinetic_energy": "O 97%", "motion": "stretches Fe–O"}]}, "ground_state": {"method": "r²SCAN+U", "program": "dft", "energy_above_hull_meV_per_atom": 40, "magnetic_order": "antiferromagnetic"}, "notes_on_the_results": {"notes": ["The second strongest line, at 382 cm⁻¹, is 83% as strong as the strongest, so a small error could make them change places.", "The Born charges, as means over directions and each element's atoms, are 2.54 for Fe and −2.33 for O. A line's dipole needn't follow from the mean Born charges, since their principal values run from 1.23 to 4.61 for Fe and from −2.82 to −1.65 for O.", "The remaining notes are on the crystal's structure and ground state.", "The lowest calculated mixture of competing phases rests on the fitted energy of Fe, with which that metal's compounds are usually off by 0.1 eV for each of its atoms, and seldom by over 0.3. Alloys and other metal-rich compounds of Fe are left out in r²SCAN+U, and one of them might lower the mixture."]}, "run_times": {"this_property": ["r²SCAN+U finite-difference Γ-point phonons with their ground state (46 atoms, 48 k-points, spin-polarised): 2.6 h on 16 vCPUs (AMD EPYC).", "r²SCAN+U single point with Berry-phase polarisation, 70 runs (46 atoms, 108 k-points, spin-polarised): 2.5 to 10 min each on 16 vCPUs, summing to 6.4 h.", "HSE06 single point (46 atoms, 18 k-points, spin-polarised): 82 min on 16 vCPUs (AMD EPYC).", "HSE06 DFPT permittivity and Born charges with their ground state (46 atoms, 18 k-points, further k-points of its own for the field's response, spin-polarised): 50 min on 32 vCPUs (AMD EPYC).", "Together these used 192 vCPU-hours."]}}